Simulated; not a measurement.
{"formula": "CaMgAgAu", "space_group": "F-43m", "property": "relaxed structure and formation energy", "method": {"name": "r²SCAN", "program": "dft", "known_error": "On alloys and other crystals with few anions or none in our tests, it missed measured formation enthalpies by 0.05 eV per atom and volumes by 1.5% on average. Its competing phases and elements may have used any of our builds. Put on one zero, their energies agreed within 0.13 meV per atom in nine of ten, but about one magnetic run in fifty ended in another state."}, "notes": ["A learned potential took the relaxation's first steps, and DFT finished it. No distortion of lower symmetry was looked for, except any that an order of spins or orbitals brings, so the crystal may be unstable against one.", "The values with spin–orbit coupling rest on a further run, with no atom moved. All the others leave it out.", "The hull is built from a list of measured and predicted phases of these elements, in the same method. Most of those were relaxed by a learned potential and then loosely by DFT, which in a few left the potential's cell as it was.", "In our tests the cohesive energies of 22 transition metals missed by 0.4 eV per atom on average, and a compound carries its elements' errors in proportion.", "The states at the Fermi level are averaged over about 0.1 eV.", "The formation energy is relative to fcc Ca, hcp Mg, fcc Ag and fcc Au.", "Our list of phases has no other structure of this formula, so none was compared."], "structure": {"cell": {"a": 6.957}, "sites": [["Ca", "4a", 0, 0, 0], ["Mg", "4b", 0.5, 0.5, 0.5], ["Ag", "4c", 0.25, 0.25, 0.25], ["Au", "4d", 0.75, 0.75, 0.75]], "relaxed_in": "r²SCAN", "before_relaxation": {"source": "a calculated one from the Alexandria database", "space_group": "F-43m", "cell": {"a": 7.02}, "sites": [["Ca", "4a", 0, 0, 0], ["Mg", "4b", 0.5, 0.5, 0.5], ["Ag", "4c", 0.25, 0.25, 0.25], ["Au", "4d", 0.75, 0.75, 0.75]]}}, "values": {"formation_energy_eV_per_atom": -0.465, "energy_above_hull_meV_per_atom": 68, "cohesive_energy_eV_per_atom": 2.99, "band_gap_eV": 0.0, "states_at_fermi_level_per_eV_per_atom": 0.42, "unenhanced_sommerfeld_coefficient_mJ_per_K2_per_mol_of_atoms": 1.0, "density_g_per_cm3": 7.28, "volume_Å3_per_atom": 21.04, "magnetic_order": "none", "formation_energy_with_spin_orbit_eV_per_atom": -0.468, "band_gap_with_spin_orbit_eV": 0.0, "states_at_fermi_level_with_spin_orbit_per_eV_per_atom": 0.4, "dimensions_of_bonding": 3, "is_polar": false, "nearest_neighbours_Å": {"Ca–Au": 3.01, "Mg–Ag": 3.01}, "neighbours": {"Ca": "4 Au at 3.01 Å, 4 Ag at 3.01 Å and 6 Mg at 3.48 Å", "Mg": "4 Ag at 3.01 Å, 4 Au at 3.01 Å and 6 Ca at 3.48 Å", "Ag": "4 Mg at 3.01 Å, 4 Ca at 3.01 Å and 6 Au at 3.48 Å", "Au": "4 Ca at 3.01 Å, 4 Mg at 3.01 Å and 6 Ag at 3.48 Å"}, "lowest_mixture_of_other_formulas": [{"formula": "MgAg", "space_group": "Pm-3m", "share_of_atoms": 0.5, "formation_energy_eV_per_atom": -0.212, "structure_is_by_analogy": true}, {"formula": "CaAu", "space_group": "P2_1/m", "share_of_atoms": 0.5, "formation_energy_eV_per_atom": -0.853, "structure_is_by_analogy": true}], "energy_above_that_mixture_meV_per_atom": 68}, "notes_on_the_results": {"notes": ["No lower state came from starting with parallel spins."]}, "run_times": {"relaxation_and_ground_state": ["The learned potential PET-MAD, first guess at the structure, which DFT may not use (4 atoms): 11 s on 4 vCPUs (Intel Xeon).", "r²SCAN single point, 4 runs (4 atoms): from 4 s (7×7×7 k-mesh, light settings) to 7 s (7×7×7 k-mesh, spin-polarised, light settings) on 4 vCPUs (AMD EPYC), summing to 22 s.", "r²SCAN relaxation, 2 runs (4 atoms, 4 steps): 8 s (432 k-points) and 17 s (14×14×14 k-mesh) on 4 vCPUs (AMD EPYC).", "r²SCAN single point with band energies (4 atoms, 8×8×8 k-mesh, bands at 108 k-points): 12 s on 4 vCPUs (AMD EPYC).", "r²SCAN single point with density of states (4 atoms, 12×12×12 k-mesh): 17 s on 4 vCPUs (AMD EPYC).", "r²SCAN+SOC single point with density of states (4 atoms, 12×12×12 k-mesh): 8 s on 16 vCPUs (AMD EPYC).", "Together these used 7.9 vCPU-minutes."]}}